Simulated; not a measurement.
{"formula": "NaLiSn2Br6", "space_group": "R3", "property": "orbital make-up of the electronic states", "method": {"name": "r²SCAN+rVV10, with Löwdin's projections of the states", "program": "our DFT code", "known_error": "In our tests on 61 crystals, our DFT code and VASP agreed within 0.05 eV on a centre and 1 point on a share nine times in ten, but another choice of orbitals often changes a share by 10 to 60% of itself, and typically moves a centre by 0.1 eV, or by 0.3 for an early metal's d and 0.7 for a metal's p."}, "notes": ["Our DFT code projects the states on free atoms' orbitals, made orthogonal by Löwdin's method, and our own script averages over energy, so counts and shares are approximate.", "A shell's centre is the mean energy of the middle 80% of its filled states, over all its element's atoms, and its marks are the means around their 10% and 90% points. Its count includes its share of the bonds, so a formally empty shell has one too.", "Energies are from the valence-band top, and states are counted down to −17 eV. A shell may have gaps between its marks, so its centre is a mean and needn't be a level. Weight in a distant band can pull a mark far out, and the centre too.", "The shares of the highest filled and the lowest empty state are means over any states that are degenerate with them. Those within 0.3 eV can differ, since a flatter band nearby can outweigh that state.", "The rest of the states lies in shells that aren't named, such as most elements' outer s, or in no orbital, as between the atoms. Most metals' empty p shells aren't projected on, so their neighbours' counts and shares take in part of that weight.", "These states are calculated without spin–orbit coupling, which would split Br 4p and Sn 5p.", "The remaining notes are on the crystal's structure and ground state.", "The gap of a halide in r²SCAN+rVV10 is typically 25 to 35% too narrow, by our tests.", "With spin–orbit coupling a gap in r²SCAN+rVV10 is usually too narrow, so it needn't be nearer the real one than the gap without."], "structure": {"cell": {"a": 7.388, "c": 19.436}, "sites": [["Na", "3a", 0, 0, 0], ["Li", "3a", 0, 0, 0.4994], ["Sn", "3a", 0, 0, 0.3104], ["Sn", "3a", 0, 0, 0.811], ["Br", "9b", 0.0576, 0.3407, 0.5678], ["Br", "9b", 0.0619, 0.7007, 0.0715]], "relaxed_in": "r²SCAN+rVV10", "starting_structure": "a calculated one from the Alexandria database"}, "values": {"filled_shells": {"Sn 5s": {"electrons_per_atom": 1.9, "centre_eV": -5.02, "lower_mark_eV": -7.3, "upper_mark_eV": -0.5}, "Sn 5p": {"electrons_per_atom": 1.5, "centre_eV": null, "lower_mark_eV": null, "upper_mark_eV": -1.7}, "Br 4p": {"electrons_per_atom": 5.5, "centre_eV": -2.28, "lower_mark_eV": -3.8, "upper_mark_eV": -1.1}}, "shares_within_0.3_eV_of_the_valence_band_top_percent": {"Br 4p": 63, "Sn 5s": 28, "Sn 5p": 7, "the rest": 1}, "shares_within_0.3_eV_of_the_conduction_band_bottom_percent": {"Sn 5p": 77, "Br 4p": 12, "the rest": 11}, "shares_of_the_highest_filled_state_percent": {"Br 4p": 60, "Sn 5s": 28, "Sn 5p": 11, "the rest": 1}, "shares_of_the_lowest_empty_state_percent": {"Sn 5p": 77, "Br 4p": 10, "the rest": 13}}, "ground_state": {"method": "r²SCAN+rVV10", "program": "our DFT code", "energy_above_hull_meV_per_atom": 33, "magnetic_order": "none"}, "notes_on_the_results": {"notes": ["Part of Sn 5p lies far down, among the s bands, which pull its lower mark down to −13.7 eV, and can pull its centre too, which comes out at −4.04 eV, so neither is given as a value."]}, "run_times": {"this_property": ["Our DFT code, r²SCAN+rVV10 single point with density of states (10 atoms, 4×4×4 k-mesh, 9×9×9 k-mesh for the density of states): 27 s on 16 vCPUs (Intel Xeon)."]}}